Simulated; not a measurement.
{"formula": "Ta(NH3)3F5", "space_group": "P2_1/c", "property": "infrared spectrum", "method": {"name": "r²SCAN+rVV10, from the harmonic vibrations at Γ and the Born charges, with the response to a field in r²SCAN", "program": "dft", "known_error": "In our tests of r²SCAN on 200 measured infrared and Raman lines of 41 crystals, half of the frequencies were within 1.6% and nine in ten within 7%, soft ones worst, but no intensity was compared with a measurement."}, "notes": ["By symmetry, the optical modes are 54Ag + 54Bg, seen in Raman spectra alone; and 53Au + 52Bu, seen in infrared spectra alone.", "The lines are at their harmonic, transverse frequencies. Stability away from Γ wasn't calculated. Only some are described one by one, mostly the strongest. Intensities are areas, averaged over directions and for a mole of the formula as it's written. A relative one has the largest as 100, and is null where symmetry forbids the line. Brackets give the direction of the field that is absorbed. Only the main shares of the kinetic energy are given. A line with no motion named may still stretch bonds.", "Harmonic stretches of bonds to H lie several per cent above the real ones.", "The values leave out spin–orbit coupling.", "The remaining notes are on the crystal's structure and ground state.", "In a crystal of molecules, the gap in r²SCAN+rVV10 was typically 35 to 45% narrower than by G₀W₀ in our tests."], "caution": "Some of these results are doubtful; see the notes after them.", "structure": {"cell": {"a": 5.058, "b": 11.504, "c": 10.073, "beta": 94.99}, "sites": [["Ta", "4e", 0.0386, 0.137, 0.2275], ["N", "4e", 0.1681, 0.6515, 0.4826], ["N", "4e", 0.2128, 0.2021, 0.639], ["N", "4e", 0.2984, 0.0026, 0.3444], ["H", "4e", 0.0598, 0.609, 0.5483], ["H", "4e", 0.1629, 0.1294, 0.6889], ["H", "4e", 0.18, 0.1907, 0.5388], ["H", "4e", 0.2045, 0.7327, 0.52], ["H", "4e", 0.2369, 0.5152, 0.9359], ["H", "4e", 0.2987, 0.5735, 0.7931], ["H", "4e", 0.3463, 0.6102, 0.4827], ["H", "4e", 0.4115, 0.2142, 0.6603], ["H", "4e", 0.4881, 0.0337, 0.3554], ["F", "4e", 0.1356, 0.0113, 0.8202], ["F", "4e", 0.1501, 0.5972, 0.108], ["F", "4e", 0.2403, 0.7547, 0.2636], ["F", "4e", 0.2547, 0.2219, 0.3644], ["F", "4e", 0.3132, 0.0848, 0.1182]], "relaxed_in": "r²SCAN+rVV10", "starting_structure": "a calculated one from the Materials Project"}, "values": {"infrared_active_lines": 105, "strongest_line_cm-1": 3492, "its_intensity_km_per_mol": 603, "total_intensity_km_per_mol": 6075, "highest_polar_longitudinal_frequency_cm-1": 3534, "lines": [{"frequency_cm-1": 29, "symmetry": "Bg", "relative_intensity": null, "raman_active": true, "kinetic_energy": "Ta 57%, F 29%"}, {"frequency_cm-1": 503, "symmetry": "Bu (⊥ b)", "relative_intensity": 60, "raman_active": false, "kinetic_energy": "F 87%", "motion": "stretches Ta–F"}, {"frequency_cm-1": 505, "symmetry": "Au (∥ b)", "relative_intensity": 54, "raman_active": false, "kinetic_energy": "F 88%", "motion": "stretches Ta–F"}, {"frequency_cm-1": 519, "symmetry": "Bu (⊥ b)", "relative_intensity": 41, "raman_active": false, "kinetic_energy": "F 89%", "motion": "stretches Ta–F"}, {"frequency_cm-1": 1265, "symmetry": "Au (∥ b)", "relative_intensity": 36, "raman_active": false, "kinetic_energy": "H 85%", "motion": "bends NH₃ groups"}, {"frequency_cm-1": 3373, "symmetry": "Bu (⊥ b)", "relative_intensity": 36, "raman_active": false, "kinetic_energy": "H 97%", "motion": "stretches N–H symmetrically"}, {"frequency_cm-1": 3491, "symmetry": "Au (∥ b)", "relative_intensity": 44, "raman_active": false, "kinetic_energy": "H 92%", "motion": "stretches N–H antisymmetrically"}, {"frequency_cm-1": 3492, "symmetry": "Bu (⊥ b)", "relative_intensity": 100, "raman_active": false, "kinetic_energy": "H 92%", "motion": "stretches N–H antisymmetrically"}, {"frequency_cm-1": 3519, "symmetry": "Bu (⊥ b)", "relative_intensity": 96, "raman_active": false, "kinetic_energy": "H 92%", "motion": "stretches N–H antisymmetrically"}, {"frequency_cm-1": 3531, "symmetry": "Bg", "relative_intensity": null, "raman_active": true, "kinetic_energy": "H 92%", "motion": "stretches N–H antisymmetrically"}], "all_absorbing_lines_cm-1": [37, 59, 69, 85, 97, 107, 108, 111, 123, 152, 166, 168, 178, 201, 224, 232, 235, 238, 241, 243, 246, 263, 267, 279, 284, 288, 290, 302, 307, 314, 322, 322, 327, 333, 339, 341, 344, 351, 356, 368, 376, 395, 398, 404, 409, 415, 424, 434, 437, 500, 503, 505, 519, 541, 555, 591, 594, 736, 744, 751, 759, 772, 776, 804, 806, 830, 832, 857, 857, 1265, 1272, 1319, 1328, 1335, 1352, 1605, 1607, 1623, 1625, 1645, 1648, 1650, 1655, 1665, 1668, 1697, 1700, 3373, 3373, 3396, 3400, 3406, 3407, 3485, 3485, 3491, 3492, 3500, 3500, 3508, 3509, 3515, 3519, 3523, 3529], "their_relative_intensities": [0, 1, 0, 0, 0, 0, 1, 1, 2, 0, 0, 16, 0, 2, 4, 7, 3, 0, 2, 1, 2, 1, 0, 2, 5, 0, 2, 7, 1, 0, 6, 1, 6, 2, 2, 1, 0, 0, 3, 2, 18, 1, 1, 0, 2, 0, 3, 5, 5, 0, 60, 54, 41, 10, 18, 1, 0, 1, 4, 2, 10, 0, 4, 1, 0, 8, 12, 1, 7, 36, 30, 1, 6, 24, 1, 10, 2, 2, 1, 5, 2, 2, 8, 9, 10, 2, 4, 4, 36, 9, 22, 0, 25, 4, 0, 44, 100, 16, 30, 27, 28, 29, 96, 20, 7]}, "ground_state": {"method": "r²SCAN+rVV10", "program": "dft", "energy_above_hull_meV_per_atom": 0, "magnetic_order": "none"}, "notes_on_the_results": {"notes": ["The second strongest line, at 3519 cm⁻¹, is 96% as strong as the strongest, so a small error could make them change places.", "The Born charges, as means over directions and each element's atoms, are 4.71 for Ta, −0.74 for N, 0.35 for H and −1.13 for F.", "The lowest vibration at Γ, at 29 cm⁻¹, is too near zero to tell whether the crystal would distort."]}, "run_times": {"this_property": ["r²SCAN+rVV10 finite-difference Γ-point phonons with their ground state (72 atoms, 20 k-points): 98 min on 16 vCPUs (AMD EPYC).", "r²SCAN DFPT permittivity and Born charges with their ground state (72 atoms, 20 k-points): 6.4 min on 16 vCPUs (AMD EPYC).", "Together these used 28 vCPU-hours."]}}